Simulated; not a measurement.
{"formula": "RbNaHfTe3", "space_group": "C2/c", "property": "relaxed structure and formation energy", "method": {"name": "r²SCAN+rVV10", "program": "dft"}, "notes": ["A learned potential took the relaxation's first steps, and DFT finished it. No distortion of lower symmetry was looked for, except any that an order of spins or orbitals brings, so the crystal may be unstable against one.", "The values with spin–orbit coupling rest on a further run, with no atom moved. All the others leave it out.", "The hull is built from a list of measured and predicted phases of these elements, in the same method. Most of those were relaxed by a learned potential and then loosely by DFT, which in a few left the potential's cell as it was.", "In our tests the cohesive energies of 22 transition metals missed by 0.4 eV per atom on average, and a compound carries its elements' errors in proportion.", "A label such as Te1 counts that element's sites, in the structure's order.", "The formation energy is relative to bcc Rb, bcc Na, hcp Hf and trigonal Te.", "Our list of phases has no other structure of this formula, so none was compared.", "Without spin–orbit coupling, a narrow gap in r²SCAN+rVV10 of a compound of Sb, Te, Hg or Tl can be too wide as well as too narrow."], "structure": {"cell": {"a": 7.76, "b": 15.541, "c": 7.527, "beta": 104.36}, "sites": [["Rb", "4e", 0, 0.2501, 0.25], ["Na", "4e", 0, 0.5814, 0.25], ["Hf", "4e", 0, 0.9475, 0.25], ["Te", "4e", 0, 0.7742, 0.25], ["Te", "8f", 0.2391, 0.0469, 0.5082]], "relaxed_in": "r²SCAN+rVV10", "before_relaxation": {"source": "a calculated one, made by putting other elements into a structure from the Materials Project or the Crystallography Open Database and relaxing it with the learned potential PET-OMat", "space_group": "C2/c", "cell": {"a": 8.015, "b": 15.639, "c": 7.622, "beta": 103.12}, "sites": [["Rb", "4e", 0, 0.2483, 0.25], ["Na", "4e", 0, 0.5778, 0.25], ["Hf", "4e", 0, 0.9466, 0.25], ["Te", "4e", 0, 0.7737, 0.25], ["Te", "8f", 0.2326, 0.0441, 0.5049]]}}, "values": {"formation_energy_eV_per_atom": -1.091, "energy_above_hull_meV_per_atom": 46, "cohesive_energy_eV_per_atom": 3.78, "band_gap_eV": 1.2, "gap_is_direct": false, "least_direct_gap_eV": 1.38, "density_g_per_cm3": 5.06, "volume_Å3_per_atom": 36.64, "magnetic_order": "none", "formation_energy_with_spin_orbit_eV_per_atom": -1.087, "band_gap_with_spin_orbit_eV": 1.18, "least_direct_gap_with_spin_orbit_eV": 1.35, "dimensions_of_bonding": 3, "is_polar": false, "nearest_neighbours_Å": {"Hf–Te": 2.69, "Na–Te": 3.0, "Rb–Te": 3.78}, "neighbours": {"Rb": "8 Te at 3.78 to 3.94 Å [RbTe₈ cube]", "Na": "5 Te (1 at 3.00, 2 at 3.09 and 2 at 3.18 Å) [distorted NaTe₅ trigonal bipyramid]", "Hf": "5 Te (1 at 2.69, 2 at 2.80 and 2 at 2.91 Å) [HfTe₅ trigonal bipyramid]", "Te1": "1 Hf at 2.69 Å, 1 Na at 3.00 Å and 4 Rb (2 at 3.78 and 2 at 3.90 Å)", "Te2": "2 Hf at 2.80 and 2.91 Å, 2 Na at 3.09 and 3.18 Å and 2 Rb at 3.92 and 3.94 Å"}, "lowest_mixture_of_other_formulas": [{"formula": "Na2HfTe3", "space_group": "C2/m", "share_of_atoms": 0.5, "formation_energy_eV_per_atom": -1.092, "structure_is_from": "Alexandria"}, {"formula": "Rb2HfTe3", "space_group": "P2_1/c", "share_of_atoms": 0.5, "formation_energy_eV_per_atom": -1.182, "structure_is_by_analogy": true}], "energy_above_that_mixture_meV_per_atom": 46}, "notes_on_the_results": {"notes": ["Through its 5 Te, Na shares edges with 2 Na and 2 Hf, and corners with 5 Hf. Through its 5 Te, Hf shares edges with 2 Na and 2 Hf, and corners with 5 Na. That count leaves out Rb.", "No moments survive from a start with parallel spins.", "The band gap is indirect, from Γ to a point near k = (0.21, 1, 0.27). The least direct gap lies at Γ. Here k is in the reciprocal axes of the conventional cell."], "on_the_method": {"known_error": "On compounds with a large volume per atom in our tests, it missed measured formation enthalpies by 0.06 eV per atom and volumes by 1.7% on average. Its competing phases and elements may have used any of our builds. Put on one zero, their energies agreed within 0.13 meV per atom in nine of ten, but about one magnetic run in fifty ended in another state."}}, "run_times": {"relaxation_and_ground_state": ["r²SCAN+rVV10 single point, 2 runs (12 atoms): 19 s (20 k-points) and 26 s (3×3×3 k-mesh, spin-polarised) on 4 vCPUs (Intel Xeon).", "r²SCAN+rVV10 relaxation, 2 runs (12 atoms): 16 s (96 k-points, 2 steps) and 18 s (3×3×3 k-mesh, 7 steps) on 16 vCPUs (Intel Xeon).", "r²SCAN+rVV10 single point with band energies, 2 runs (12 atoms, 3×3×3 k-mesh): 13 s (bands at 81 k-points) and 16 s (bands at 26 k-points) on 16 vCPUs (Intel Xeon).", "r²SCAN+rVV10 single point with band energies (12 atoms, 3×3×3 k-mesh, bands at 11 k-points): 25 s on 4 vCPUs (Intel Xeon).", "r²SCAN+rVV10+SOC single point with band energies (12 atoms, 20 k-points, bands at 12 k-points): 35 s on 16 vCPUs (Intel Xeon).", "Together these used 31 vCPU-minutes."]}}